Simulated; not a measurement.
{"formula": "SrMgPt", "space_group": "Pnma", "property": "relaxed structure and formation energy", "method": {"name": "r²SCAN", "program": "our DFT code", "known_error": "On alloys and other crystals with few anions or none in our tests, it missed measured formation enthalpies by 0.05 eV per atom and volumes by 1.5% on average. Its competing phases and elements may have used one too. Put on one zero, their energies agreed within 0.13 meV per atom in nine of ten, but about one magnetic run in fifty ended in another state."}, "notes": ["A learned potential took the relaxation's first steps, and DFT finished it. No distortion of lower symmetry was looked for, except any that an order of spins or orbitals brings, so the crystal may be unstable against one.", "The values with spin–orbit coupling rest on a further run, with no atom moved. All the others leave it out. In our tests on six compounds, our DFT code and VASP differed by 0.01 eV per atom on average in the coupling's effect on the formation energy.", "The hull is built from a list of measured and predicted phases of these elements, in the same method. Most of those were relaxed by a learned potential and then loosely by DFT, which in a few left the potential's cell as it was.", "In our tests the cohesive energies of 22 transition metals missed by 0.4 eV per atom on average, and a compound carries its elements' errors in proportion.", "The states at the Fermi level are averaged over about 0.1 eV.", "The formation energy is relative to fcc Sr (ferromagnetic in r²SCAN, unlike the real metal; the moments lower it by about 8 meV per atom), hcp Mg and fcc Pt."], "values": {"formation_energy_eV_per_atom": -0.794, "energy_above_hull_meV_per_atom": 0, "cohesive_energy_eV_per_atom": 3.86, "band_gap_eV": 0.0, "states_at_fermi_level_per_eV_per_atom": 0.31, "unenhanced_sommerfeld_coefficient_mJ_per_K2_per_mol_of_atoms": 0.74, "density_g_per_cm3": 7.07, "volume_Å3_per_atom": 24.03, "magnetic_order": "none", "formation_energy_with_spin_orbit_eV_per_atom": -0.758, "band_gap_with_spin_orbit_eV": 0.0, "states_at_fermi_level_with_spin_orbit_per_eV_per_atom": 0.31, "dimensions_of_bonding": 3, "is_polar": false, "nearest_neighbours_Å": {"Mg–Pt": 2.74, "Sr–Pt": 3.18}, "neighbours": {"Sr": "5 Pt (3 at 3.18 and 2 at 3.26 Å), 6 Mg at 3.39 to 3.61 Å and 2 Sr at 3.80 Å", "Mg": "4 Pt (1 at 2.74, 2 at 2.77 and 1 at 2.97 Å), 2 Mg at 3.21 Å and 6 Sr at 3.39 to 3.61 Å [distorted cuboctahedron]", "Pt": "4 Mg (1 at 2.74, 2 at 2.77 and 1 at 2.97 Å) and 5 Sr (3 at 3.18 and 2 at 3.26 Å)"}, "lowest_mixture_of_other_formulas": [{"formula": "Sr2Mg4Pt3", "space_group": "P-62m", "share_of_atoms": 0.75, "formation_energy_eV_per_atom": -0.775, "structure_is_by_analogy": true}, {"formula": "Sr2Pt", "space_group": "Fm-3m", "share_of_atoms": 0.25, "formation_energy_eV_per_atom": -0.714, "structure_is_from": "Alexandria"}], "energy_above_that_mixture_meV_per_atom": -35}, "structure": {"cell": {"a": 7.572, "b": 4.431, "c": 8.594}, "sites": [["Sr", "4c", 0.0278, 0.25, 0.1778], ["Mg", "4c", 0.1364, 0.25, 0.5617], ["Pt", "4c", 0.2806, 0.25, 0.8829]], "relaxed_in": "r²SCAN", "before_relaxation": {"source": "a calculated one from the Materials Project", "space_group": "Pnma", "cell": {"a": 7.573, "b": 4.443, "c": 8.58}, "sites": [["Sr", "4c", 0.0272, 0.25, 0.1781], ["Mg", "4c", 0.1366, 0.25, 0.5638], ["Pt", "4c", 0.2814, 0.25, 0.8827]]}}, "notes_on_the_results": {"notes": ["Another structure of this formula, one from OQMD in space group P4/nmm, lies 4 meV per atom below the crystal, which counts as a tie, and its volume is about 2% larger.", "The relaxed crystal is itself among the listed phases, one from the Materials Project, and the Materials Project or the COD lists a sample in its space group.", "No lower state came from starting with parallel spins."]}, "run_times": {"relaxation_and_ground_state": ["Our DFT code, r²SCAN single point, 4 runs (12 atoms): from 10 s (108 k-points, light settings) to 22 s (108 k-points, spin-polarised, light settings) on 4 vCPUs (AMD EPYC), summing to 66 s.", "Our DFT code, r²SCAN single point (12 atoms, 320 k-points): 11 s on 16 vCPUs (AMD EPYC).", "Our DFT code, r²SCAN relaxation (12 atoms, 144 k-points, 4 steps): 8 s on 16 vCPUs (AMD EPYC).", "Our DFT code, r²SCAN single point with band energies (12 atoms, 168 k-points, bands at 170 k-points): 15 s on 16 vCPUs (AMD EPYC).", "Our DFT code, r²SCAN single point with density of states (12 atoms, 72 k-points, 576-point k-mesh for the density of states): 11 s on 16 vCPUs (AMD EPYC).", "Our DFT code, r²SCAN+SOC single point with density of states (12 atoms, 72 k-points, 576-point k-mesh for the density of states): 35 s on 16 vCPUs (AMD EPYC).", "Together these used 26 vCPU-minutes."]}}